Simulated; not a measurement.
{"formula": "Mn5Rh6Sb", "space_group": "Immm", "property": "plasma frequency and Fermi velocity", "method": {"name": "r²SCAN", "program": "The DFT code and BoltzTraP2 26.3.1", "known_error": "In our tests on 28 metals, its plasma frequencies missed the measured ones by 13% in the median and were mostly too high, most of all in the magnets Fe and FeSn, at 1.7 and 2.6 times the measured."}, "notes": ["BoltzTraP2 interpolated the bands from 9786 irreducible k-points. The sums over the Fermi surface are at 300 K, without spin–orbit coupling. The plasma frequency is Drude's, unscreened. All electrons are taken to have one mean free path λ, which isn't calculated. Correlations that make electrons heavier are left out.", "These are the figures of the magnetic order that is given, and can change much with that order.", "The remaining notes are on the crystal's structure and ground state.", "r²SCAN can give a metal moments that are too large, or that the real one lacks, and can choose the wrong order.", "r²SCAN's large moments on Mn made several metals' volumes over 5% too large in our tests."], "values": {"plasma_frequency_eV": 3.55, "rms_fermi_velocity_1e5_m_per_s": 3.8, "resistivity_times_mean_free_path_1e-16_ohm_m2": 16.6, "lowest_plasma_frequency_eV": 3.03, "highest_plasma_frequency_eV": 3.84, "resistivity_times_mean_free_path_along_best_axis_1e-16_ohm_m2": 14.9, "resistivity_times_mean_free_path_along_worst_axis_1e-16_ohm_m2": 20.5, "spin_polarisation_of_current_percent": 39}, "structure": {"cell": {"a": 4.337, "b": 6.128, "c": 13.035}, "sites": [["Mn", "2a", 0, 0, 0], ["Mn", "4i", 0, 0, 0.329], ["Mn", "4j", 0.5, 0, 0.1671], ["Rh", "4h", 0, 0.2518, 0.5], ["Rh", "8l", 0, 0.2492, 0.1668], ["Sb", "2d", 0.5, 0, 0.5]], "relaxed_in": "r²SCAN", "starting_structure": "a calculated one from the Alexandria database"}, "ground_state": {"method": "r²SCAN", "program": "dft", "energy_above_hull_meV_per_atom": 0, "magnetic_order": "ferromagnetic"}, "notes_on_the_results": {"notes": ["The plasma frequency is 3.84 eV along a, 3.73 along b and 3.03 along c, with a root mean square of 3.55.", "The resistivity times λ is 14.9 × 10⁻¹⁶ Ω m² along a, 15.5 along b and 20.5 along c, with a harmonic mean of 16.6.", "The mean plasma frequency is 2.96 eV for the majority spin and 1.96 eV for the minority spin, which add in squares. In these sums the two spins have 0.34 and 0.14 states per eV and atom, with root-mean-square velocities of 3.78 and 3.86 × 10⁵ m/s. With one relaxation time, the current's spin polarisation is 39%, in favour of the majority spin."]}, "run_times": {"this_property": ["r²SCAN single point with band energies, 53 runs (12 atoms, 540 k-points, spin-polarised): from 17 s (bands at 77 k-points) to 1.7 min (bands at 320 k-points) on 16 vCPUs, summing to 34 min.", "BoltzTraP2, band interpolation and Boltzmann transport, 4 runs (12 atoms): from 9 s (14 bands, 77 irreducible k-points) to 22 s (15 bands, 1,331 irreducible k-points) on 4 vCPUs (Intel Xeon), summing to 58 s.", "BoltzTraP2, band interpolation and Boltzmann transport, 2 runs (12 atoms, 15 bands): 62 s (4,098 irreducible k-points) and 6.6 min (9,786 irreducible k-points) on 32 vCPUs (AMD EPYC).", "Together these used 13 vCPU-hours."]}}